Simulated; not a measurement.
{"formula": "Y2Zn2GeSi", "space_group": "Pmmn", "property": "optical response and colour of a metal", "method": {"name": "r²SCAN", "program": "dft", "known_error": "In our tests on 21 metals, its reflectance near 633 nm missed the measured one by 4 percentage points in the median, but by 19 to 28 in copper, TiN and AuAl₂, and in an earlier test by 38 in VN."}, "notes": ["The spectrum is that of independent particles, without local fields or spin–orbit coupling. The free electrons' damping isn't calculated, but taken as 0.1 eV. The transitions between bands are smeared by 0.1 eV, and their lifetimes, which would smooth peaks and dips, are left out.", "A reflectance is a flat surface's at normal incidence, and the colour is that of its mirror reflection in daylight. They and ε are means over polarisations. The film is free-standing and has that mean ε, and the sunlight is AM1.5G. The sphere is far smaller than the wavelength, and a value for a range is a mean over photon energy.", "The lowest plasmon is taken as the first energy at which ε₁ rises through zero with an ε₂ under 2, or under 5 if that zero is sharp. The strongest peak of energy loss can lie far higher. Over 8 eV ε₁ often grazes zero, so the plasmon can be many eV wide, and another zero could have counted. Its energy hasn't been tested against measurement."], "structure": {"origin_choice": 2, "cell": {"a": 4.108, "b": 8.148, "c": 7.121}, "sites": [["Y", "4e", 0.25, 0.5008, 0.2476], ["Zn", "2a", 0.25, 0.25, 0.9214], ["Zn", "2b", 0.25, 0.75, 0.5883], ["Ge", "2a", 0.25, 0.25, 0.5839], ["Si", "2b", 0.25, 0.75, 0.9174]], "relaxed_in": "r²SCAN", "starting_structure": "a calculated one, made by putting other elements into a structure from the Materials Project or the Crystallography Open Database and relaxing it with the learned potential PET-OMat"}, "values": {"unscreened_plasma_energy_of_free_electrons_eV": 4.2, "least_unscreened_plasma_energy_over_polarisations_eV": 3.66, "polarisation_of_plasmon_and_onset": "along a", "lowest_plasmon_eV": 14.8, "interband_onset_eV": null, "reflectance_percent": {"450 nm": 42, "550 nm": 50, "633 nm": 49, "650 nm": 48}, "permittivity_at_633_nm": {"ε1": 9.6, "ε2": 19}, "interband_ε2": {"0.5 eV": 8.7, "0.75 eV": 6.1, "1 eV": 6.0, "1.25 eV": 9.0, "1.5 eV": 12, "2 eV": 19, "3 eV": 12, "5 eV": 9.8}, "colour_CIELAB": {"L*": 76, "a*": -3, "b*": 8, "C*": 8}, "sunlight_absorbed_by_an_opaque_piece_percent": 53, "daylight_through_a_10_nm_film_percent": 24, "width_of_hyperbolic_range_eV": 0.0, "absorption_of_a_small_sphere_in_water_um2_per_um3": {"400 to 700 nm": 14, "700 to 1350 nm": 6.7}, "mean_interband_ε2_from_800_to_2500_nm": 8.0}, "ground_state": {"method": "r²SCAN", "program": "dft", "energy_above_hull_meV_per_atom": 19, "magnetic_order": "none"}, "notes_on_the_results": {"notes": ["The free electrons' plasma energy is 4.20 eV (4.5 along a, 3.7 along b and 4.4 along c). The plasmon is given for light polarised along a, where the crystal conducts best. That polarisation's ε₁ first rises through zero at 1.04 eV, but with an ε₂ of 7.2 that is too damped to count as a plasmon. The lowest zero that is sharp, or has little loss, is the plasmon at 14.80 eV.", "Up to 8 eV, the mean ε₂ of the transitions between bands has local peaks of 20 at 2.1 eV and 16 at 3.9 eV. For light polarised along a, the ε₂ of the transitions between bands is already over 1 at 0.3 eV, the lowest energy that is looked at, so no onset is given. A clear window, in which it stays under 1 just above the plasmon, is looked for only where the plasmon lies under 5 eV.", "At 633 nm, depending on the polarisation, it reflects 52% along a, 43% along b and 52% along c, a contrast of 9 points.", "Between 0.5 and 5 eV, a small sphere of it in water absorbs with its most prominent peak at 0.99 eV, where its cross-section for each volume is 12 μm² per μm³ and ε is −2.8 + 7.2i for the polarisation that absorbs most. By 5 eV that cross-section has risen further, to 53. The sphere's plasmon needs ε₁ near −3.5 and a small ε₂.", "From 5.68 eV to 6.03 eV, ε₁ is negative for one polarisation and positive for another, and that is the widest of several such stretches. But to count as hyperbolic it has to be larger in size than ε₂ in both, and no such range is 0.05 eV wide. Within that stretch it comes nearest at 5.88 eV, where ε is −4.6 + 7.5i along a, 0.78 + 7.5i along b and −4.5 + 7.5i along c."]}, "run_times": {"this_property": ["r²SCAN single point with independent-particle optics (12 atoms, 270 k-points, 135-point k-mesh for the optics, 155 bands, k·p interpolation between the k-points): 2.0 min on 4 vCPUs (AMD EPYC)."]}}